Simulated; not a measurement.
{"formula": "FrNiI3", "space_group": "P6_3/mmc", "property": "band gap", "method": {"name": "HSE06, without phonons or spin–orbit coupling, but for the values that name the coupling", "program": "dft", "known_error": "In our tests on 44 magnetic insulators of 3d metals, HSE06 missed the measured gap, mostly an edge of absorption, by 0.7 eV on average, and was usually too wide."}, "notes": ["Whether the gap is direct is judged in the zone of the magnetic cell, which is twice as large as the crystal's primitive cell and folds its bands.", "Excitations within a partly filled d shell can absorb light far below this gap.", "That is with the moments along c, and is only an estimate, since a magnet's band edges may be other states in the two methods.", "The remaining notes are on the crystal's structure and ground state.", "Nearly all the compounds of Fr from which the hull is built are copies of like elements' compounds, so a missing competing phase is likelier than usual.", "r²SCAN+U+rVV10 can choose the wrong magnetic order, or give one to a crystal that really has none."], "caution": "The crystal's structure or ground state is in some doubt; see the notes after the results.", "structure": {"cell": {"a": 8.059, "c": 6.717}, "sites": [["Fr", "2c", "1/3", "2/3", 0.25], ["Ni", "2a", 0, 0, 0], ["I", "6h", 0.8413, 0.6826, 0.25]], "relaxed_in": "r²SCAN+U+rVV10 (U = 2.4 eV on Ni)", "starting_structure": "a guess, made by putting other elements into another crystal's structure, with its cell estimated from like compounds, by learned potentials and a fit to DFT's volumes"}, "values": {"band_gap_eV": 2.63, "gap_type": "direct", "least_direct_gap_eV": 2.63, "band_gap_with_spin_orbit_eV": 2.5, "sizes_of_the_largest_moments_within_atomic_spheres_μB": {"Ni": 1.56}}, "ground_state": {"method": "r²SCAN+U+rVV10", "program": "dft", "energy_above_hull_meV_per_atom": 0, "band_gap_eV": 1.84, "band_gap_with_spin_orbit_eV": 1.71, "magnetic_order": "antiferromagnetic"}, "notes_on_the_results": {"notes": ["The gap with spin–orbit coupling is HSE06's, less the 0.13 eV that the coupling takes from the gap in r²SCAN+U+rVV10 on this structure.", "The remaining notes are on the crystal's structure and ground state.", "The ground state's band edges weren't searched for again with spin–orbit coupling, so its gap with that may be too wide."]}, "run_times": {"this_property": ["HSE06 single point with band energies (20 atoms, 6 k-points, bands at 1 k-point, spin-polarised): 49 s on 32 vCPUs (Intel Xeon)."]}}